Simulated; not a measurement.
{"formula": "CaMnI4", "space_group": "C2/m", "property": "effective masses", "method": {"name": "r²SCAN+U+rVV10 without spin–orbit coupling or phonons, as the bare bands' conductivity masses, averaged over each edge's carriers at 300 K", "program": "The DFT code and BoltzTraP2 26.3.1", "known_error": "We have no test on magnets, whose masses depend strongly on the functional and the U."}, "notes": ["The layers lie in the bc plane.", "A carrier's mass is the harmonic mean over directions.", "The distance to the next band is the least at one k-point, among the states within 0.1 eV of the edge.", "Spin–orbit coupling on its heavy atoms can change the masses markedly.", "The moments are held in their order, which a real crystal may have lost at 300 K. Another order, even of nearly the same energy, can halve or double a heavy mass.", "Values are capped at 50 mₑ. A heavier mass is only rough, and the interpolation's noise can make it far too light.", "These masses can depend strongly on the U, and with the same U two codes differed by a quarter in one of our tests. Real carriers in such a crystal may hop as small polarons, which are left out.", "The remaining notes are on the crystal's structure and ground state.", "In our tests on five chlorides and bromides, the gap in r²SCAN with a U was up to 1.5 eV too narrow.", "With spin–orbit coupling a gap in r²SCAN+U+rVV10 is usually too narrow, so it needn't be nearer the real one than the gap without.", "r²SCAN+U+rVV10 can choose the wrong magnetic order, or give one to a crystal that really has none."], "values": {"electron_mass_mₑ": 1.3, "electron_masses_by_direction_mₑ": {"along b": 0.55, "at 3° from c": 2.8, "at 3° from the normal to the bc plane": 26}, "electron_mass_within_layers_mₑ": 0.91, "electron_density_of_states_mass_mₑ": 3.8, "effective_density_of_conduction_states_at_300_K_per_cm3": 1.8e+20, "distance_to_the_next_conduction_band_of_its_spin_eV": 0.2, "hole_mass_mₑ": 1.0, "hole_masses_by_direction_mₑ": {"along b": 0.41, "at 29° from [101]": 2.5, "at 14° from [10−1]": "over 50"}, "hole_mass_within_layers_mₑ": 0.78, "hole_density_of_states_mass_mₑ": 2.1, "effective_density_of_valence_states_at_300_K_per_cm3": 7.5e+19, "distance_to_the_next_valence_band_of_its_spin_eV": 0.1}, "structure": {"cell": {"a": 15.701, "b": 4.29, "c": 7.496, "beta": 118.14}, "sites": [["Ca", "2a", 0, 0, 0], ["Mn", "2d", 0, 0.5, 0.5], ["I", "4i", 0.1224, 0, 0.7728], ["I", "4i", 0.3742, 0, 0.6909]], "relaxed_in": "r²SCAN+U+rVV10 (U = 1.7 eV on Mn)", "starting_structure": "a calculated one, made by putting other elements into a structure from the Materials Project or the Crystallography Open Database and relaxing it with the learned potential PET-OMat"}, "ground_state": {"method": "r²SCAN+U+rVV10", "program": "dft", "energy_above_hull_meV_per_atom": 16, "magnetic_order": "antiferromagnetic"}, "notes_on_the_results": {"notes": ["Holes: 0.41 mₑ along b, 2.50 at 29° from [101] and 55 at 14° from [10−1], with a harmonic mean of 1.05. Within the layers the mass runs from 0.41 mₑ along b to 9.27 along c, with a harmonic mean of 0.78. Their density-of-states mass, with all bands and valleys, is 2.07 mₑ. At the edge's own wavevector, the next band of its spin lies 0.24 eV lower. Among the states within 0.1 eV of the edge, that vertical distance falls to about 0.10 eV.", "The magnetic cell is twice as large as the crystal's primitive cell. That folds the bands, so the next band can be the same one, brought from another wavevector."]}, "run_times": {"this_property": ["r²SCAN+U+rVV10 single point with band energies, 7 runs (12 atoms, 120 k-points, spin-polarised): from 24 s (bands at 1 k-point) to 97 s (bands at 320 k-points) on 16 vCPUs, summing to 6.8 min.", "BoltzTraP2, band interpolation and Boltzmann transport (12 atoms, 18 bands, 570 irreducible k-points): 44 s on 4 vCPUs (AMD EPYC).", "Together these used 1.9 vCPU-hours."]}}